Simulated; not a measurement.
{"formula": "La3Al2", "space_group": "Immm", "property": "relaxed structure and formation energy", "method": {"name": "r²SCAN", "program": "dft", "known_error": "On alloys and other crystals with few anions or none in our tests, it missed measured formation enthalpies by 0.05 eV per atom and volumes by 1.5% on average. Its competing phases and elements may have used any of our builds. Put on one zero, their energies agreed within 0.13 meV per atom in nine of ten, but about one magnetic run in fifty ended in another state."}, "notes": ["A learned potential took the relaxation's first steps, and DFT finished it. No distortion of lower symmetry was looked for, except any that an order of spins or orbitals brings, so the crystal may be unstable against one.", "The hull is built from a list of measured and predicted phases of these elements, in the same method. Most of those were relaxed by a learned potential and then loosely by DFT, which in a few left the potential's cell as it was.", "The states at the Fermi level are averaged over about 0.1 eV.", "A label such as La1 counts that element's sites, in the structure's order.", "The formation energy is relative to double hcp La and fcc Al."], "values": {"formation_energy_eV_per_atom": -0.373, "energy_above_hull_meV_per_atom": 10, "cohesive_energy_eV_per_atom": 4.17, "band_gap_eV": 0.0, "states_at_fermi_level_per_eV_per_atom": 0.62, "unenhanced_sommerfeld_coefficient_mJ_per_K2_per_mol_of_atoms": 1.47, "density_g_per_cm3": 5.34, "volume_Å3_per_atom": 29.26, "magnetic_order": "none", "dimensions_of_bonding": 3, "is_polar": false, "nearest_neighbours_Å": {"Al–Al": 2.67, "La–La": 3.11, "La–Al": 3.26}, "neighbours": {"La1": "8 Al (4 at 3.46 and 4 at 4.11 Å) and 8 La (4 at 3.50 and 4 at 3.93 Å)", "La2": "5 La (1 at 3.11, 2 at 3.50 and 2 at 3.93 Å) and 6 Al (2 at 3.26 and 4 at 3.32 Å)", "Al": "1 Al at 2.67 Å and 10 La (8 at 3.26 to 3.46 and 2 at 4.11 Å)"}, "lowest_mixture_of_other_formulas": [{"formula": "LaAl", "space_group": "Cmcm", "share_of_atoms": 0.6, "formation_energy_eV_per_atom": -0.466, "structure_is_from": "the Materials Project"}, {"formula": "La3Al", "space_group": "P6_3/mmc", "share_of_atoms": 0.4, "formation_energy_eV_per_atom": -0.259, "structure_is_from": "the Materials Project"}], "energy_above_that_mixture_meV_per_atom": 10}, "structure": {"cell": {"a": 5.215, "b": 7.219, "c": 7.772}, "sites": [["La", "2a", 0, 0, 0], ["La", "4j", 0.5, 0, 0.2997], ["Al", "4h", 0, 0.1846, 0.5]], "relaxed_in": "r²SCAN", "before_relaxation": {"source": "a calculated one from the Alexandria database", "space_group": "Immm", "cell": {"a": 5.191, "b": 7.19, "c": 7.812}, "sites": [["La", "2a", 0, 0, 0], ["La", "4j", 0.5, 0, 0.3003], ["Al", "4h", 0, 0.1863, 0.5]]}}, "notes_on_the_results": {"notes": ["Another structure of this formula, one built by analogy in space group P4_2/mnm, lies 49 meV per atom above the crystal.", "The relaxed crystal is itself among the listed phases, one from Alexandria.", "No lower state came from starting with parallel or opposed spins."]}, "run_times": {"relaxation_and_ground_state": ["The learned potential PET-MAD, first guess at the structure, which DFT may not use (5 atoms): 10 s on 4 vCPUs (Intel Xeon).", "r²SCAN single point, 11 runs: from 8 s (5 atoms, 75 k-points, spin-polarised) to 28 s (10 atoms, 128 k-points, spin-polarised, light settings) on 4 vCPUs, summing to 2.4 min.", "r²SCAN relaxation (5 atoms, 288 k-points, 5 steps): 10 s on 4 vCPUs (AMD EPYC 9R45).", "r²SCAN single point with band energies (5 atoms, 320 k-points, bands at 286 k-points): 14 s on 4 vCPUs (AMD EPYC 9R45).", "Together these used 12 vCPU-minutes."]}}